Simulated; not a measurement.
{"formula": "YSc2Mg", "space_group": "Immm", "property": "magnetic ground state among collinear orders", "method": {"name": "r²SCAN", "program": "dft", "known_error": "On metals with no moment on V to Ni or in an f shell in our tests, it told rightly whether a magnet has a net moment or is an antiferromagnet in 4 of 7, gave moments to 7 of 18 that have no magnetic order, and made weak magnets' moments several times too large. Its competing phases and elements may have used any of our builds. Put on one zero, their energies agreed within 0.13 meV per atom in nine of ten, but about one magnetic run in fifty ended in another state."}, "notes": ["The moments are spins alone, and a site's is that within a sphere whose radius is about 0.4 of its atom's shortest bond."], "caution": "Some of these results are doubtful; see the notes after them.", "values": {"magnetic_order": "antiferromagnetic", "kind_of_order_is_decided_in_this_method": true, "net_moment_μB_per_formula_unit": 0.0, "site_moments_μB": {"Sc": [0.19, -0.19]}, "list_of_orders": [{"order": "the ground state's order (spins opposed in half of the Sc–Sc pairs at 3.24 Å)", "energy_meV_per_magnetic_atom": -3.5}, {"order": "no moments", "energy_meV_per_magnetic_atom": 0}]}, "structure": {"cell": {"a": 3.649, "b": 5.297, "c": 10.891}, "sites": [["Y", "2a", 0, 0, 0], ["Sc", "4j", 0.5, 0, 0.2722], ["Mg", "2c", 0.5, 0.5, 0]], "relaxed_in": "r²SCAN", "starting_structure": "a calculated one from the Alexandria database"}, "ground_state": {"method": "r²SCAN", "program": "dft", "energy_above_hull_meV_per_atom": 69}, "notes_on_the_results": {"notes": ["By their coarse meshes of k-points, the list's energies can be several meV off.", "Spins are opposed in half of the Sc–Sc pairs at 3.25 Å and in all at 3.65 Å. The spins form alternating (110) layers, 3.0 Å apart. Only some starts reach its moments, and DFT often gives such a metal moments that the real one lacks, so this one's may not be real.", "This is the lowest state found from 12 collinear starts. The list's distances and energies, per Sc, are from rougher runs with fewer k-points, on the structure relaxed from parallel spins. With the two compared states relaxed and with the full k-points, this state lies 4.6 meV per Sc below the state without moments."]}}